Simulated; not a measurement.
{"formula": "SrSiO3", "space_group": "R-3c", "property": "relaxed structure and formation energy", "method": {"name": "r²SCAN", "program": "dft", "known_error": "On oxides and halides in our tests, it missed measured formation enthalpies by 0.07 eV per atom and volumes by 1% on average. Its competing phases and elements may have used any of our builds. Put on one zero, their energies agreed within 0.13 meV per atom in nine of ten, but about one magnetic run in fifty ended in another state."}, "notes": ["The hull is built from a list of measured and predicted phases of these elements, in the same method. Most of those were relaxed by a learned potential and then loosely by DFT, which in a few left the potential's cell as it was.", "A label such as Sr1 counts that element's sites, in the structure's order.", "The formation energy is relative to fcc Sr (ferromagnetic in r²SCAN, unlike the real metal; the moments lower that metal by about 8 meV per Sr atom), diamond Si and O₂ molecules.", "The gap in r²SCAN is typically 20 to 30% too narrow, by our tests."], "values": {"formation_energy_eV_per_atom": -3.188, "energy_above_hull_meV_per_atom": 83, "cohesive_energy_eV_per_atom": 6.18, "band_gap_eV": 5.11, "gap_is_direct": false, "least_direct_gap_eV": 5.13, "density_g_per_cm3": 3.68, "volume_Å3_per_atom": 14.76, "magnetic_order": "none", "dimensions_of_bonding": 3, "is_polar": false, "nearest_neighbours_Å": {"Si–O": 1.6, "Sr–O": 2.46}, "neighbours": {"Sr1": "6 O at 2.55 Å [SrO₆ octahedron, angles 80 to 100°]", "Sr2": "6 O (3 at 2.46 and 3 at 2.89 Å) [3 more O at 3.13 Å]", "Si": "4 O (2 at 1.60 and 2 at 1.66 Å) [SiO₄ tetrahedron, angles 103 to 122°]", "O1": "2 Si at 1.66 Å (137° apart)", "O2": "1 Si at 1.60 Å and 3 Sr (1 at 2.46, 1 at 2.55 and 1 at 2.89 Å)"}, "shortest_distances_of_other_pairs_Å": {"Si–Si": 3.08, "Sr–Si": 3.28}, "lowest_mixture_of_other_formulas": [{"formula": "Sr2SiO4", "space_group": "P2_1/c", "share_of_atoms": 0.7, "formation_energy_eV_per_atom": -3.296, "structure_is_from": "the Materials Project"}, {"formula": "SiO2", "space_group": "P3_221", "share_of_atoms": 0.3, "formation_energy_eV_per_atom": -3.021, "structure_is_from": "the Materials Project"}], "energy_above_that_mixture_meV_per_atom": 26}, "measured": ["Measured on SrSiO3 (hexagonal Sr3Si3O9): density 3.65 g/cm³ (single crystal).", "Measured on SrSiO3 (monoclinic, C2/c): density 3.65 g/cm³.", "Measured on SrSiO3 (C2/c): formation enthalpy -371.2 kcal/mol, or -3.219 eV/atom (single crystal, 298 K).", "Measured on SrSiO3 (hexagonal): formation enthalpy -1646 kJ/mol.", "Measured on SrSiO3 (C2/c): formation enthalpy -371.2 kcal/mol (single crystal, 298 K).", "Measured on SrSiO3 (C2/c): volume 14.87 Å³/atom (293 K, diffraction)."], "structure": {"cell": {"a": 7.027, "c": 31.053}, "sites": [["Sr", "6b", 0, 0, 0], ["Sr", "12c", 0, 0, 0.1614], ["Si", "18e", 0.253, 0, 0.25], ["O", "18e", 0.7871, 0, 0.25], ["O", "36f", 0.002, 0.3643, 0.2951]], "relaxed_in": "r²SCAN", "before_relaxation": {"source": "a calculated one from the Open Quantum Materials Database", "space_group": "C2/c", "cell": {"a": 11.883, "b": 6.96, "c": 10.954, "beta": 107.52}, "sites": [["Sr", "4c", 0.25, 0.25, 0], ["Sr", "8f", 0.0915, 0.2365, 0.5179], ["Si", "4e", 0, 0.0041, 0.25], ["Si", "8f", 0.1269, 0.3867, 0.2453], ["O", "4e", 0, 0.482, 0.25], ["O", "8f", 0.0567, 0.1073, 0.8834], ["O", "8f", 0.096, 0.1534, 0.2149], ["O", "8f", 0.1538, 0.4642, 0.1192], ["O", "8f", 0.2198, 0.4149, 0.3855]]}}, "notes_on_the_results": {"notes": ["DFT reaches this structure both by itself and after a learned potential has taken the relaxation's first steps. No distortion of lower symmetry was looked for, except any that an order of spins or orbitals brings, so the crystal may be unstable against one.", "The crystal's relaxation began in space group C2/c with 30 atoms in the primitive cell, and ended within 0.03 Å of the higher symmetry of space group R-3c.", "Through its 6 O, each Sr shares edges with 6 Sr, and corners with 6 Si. Through its 4 O, Si shares corners with 6 Sr and 2 Si (Si–O–Si 137°).", "The crystal lies 83 meV per atom above another structure of this formula, a measured one (COD 2006166) in space group C2/c. That structure has a formation energy of −3.271 eV per atom and 14.9 Å³ per atom, and is listed with 30 atoms in its primitive cell. On its own mesh of k-points, that structure's gap is 5.3 eV in r²SCAN.", "No moments survive from a start with parallel spins.", "The band gap is indirect, from a point near k = (0.23, 0, 0.64) to Γ. At their nearest, the two edges' k-points lie 0.27 Å⁻¹ apart. The least direct gap lies at Γ. Here k is in the reciprocal axes of the conventional cell."]}, "run_times": {"relaxation_and_ground_state": ["The learned potential PET-MAD, first guess at the structure, which DFT may not use (30 atoms): 15 s on 4 vCPUs (Intel Xeon).", "r²SCAN single point, 2 runs (30 atoms, 24 k-points, spin-polarised): 7 to 10 s each on 16 vCPUs.", "r²SCAN relaxation, 5 runs (30 atoms): from 9 s (18 k-points, 6 steps) to 22 s (98 k-points, 2 steps) on 16 vCPUs (AMD EPYC), summing to 72 s.", "r²SCAN single point with band energies, 3 runs (30 atoms, 24 k-points): from 10 s (bands at 26 k-points) to 16 s (bands at 53 k-points) on 16 vCPUs (AMD EPYC), summing to 42 s.", "Together these used 36 vCPU-minutes."]}}